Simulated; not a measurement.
{"formula": "Cs2Al2Si3O10", "space_group": "Fdd2", "property": "piezoelectric response", "method": {"name": "r²SCAN, from the Berry phases and stresses of strained cells, the Born charges and the vibrations at Γ, at 0 K", "program": "dft", "known_error": "In our tests of r²SCAN on three crystals like wurtzite, d₃₃ was 2 to 20% from the measured one, and a soft crystal's coefficients, or those whose electrons' and atoms' parts largely cancel, can be much further off."}, "notes": ["The coefficients are the independent ones of one domain, in Voigt's notation, with x along a and y in the plane of a and b. e is for a held strain, and d for a free crystal. Both change sign in the inverted crystal.", "The remaining notes are on the crystal's structure and ground state.", "The gap in r²SCAN is typically 20 to 30% too narrow, by our tests."], "caution": "Some of these results are doubtful; see the notes after them.", "structure": {"cell": {"a": 17.916, "b": 19.001, "c": 6.565}, "sites": [["Cs", "16b", 0.0447, 0.1932, 0], ["Al", "16b", 0.0442, 0.0892, 0.494], ["Si", "8a", 0, 0, 0.8777], ["Si", "16b", 0.0965, 0.4608, 0.7532], ["O", "16b", 0.0455, 0.0564, 0.7432], ["O", "16b", 0.0471, 0.4132, 0.9041], ["O", "16b", 0.0595, 0.4579, 0.5229], ["O", "16b", 0.0702, 0.1781, 0.4876], ["O", "16b", 0.1027, 0.0414, 0.3305]], "relaxed_in": "r²SCAN", "starting_structure": "a calculated one from the Materials Project"}, "values": {"largest_longitudinal_e_C_per_m2": 0.34, "largest_longitudinal_d_pC_per_N": 3.9, "largest_shear_d_pC_per_N": 9.2, "size_of_hydrostatic_d_pC_per_N": 3.9, "largest_longitudinal_g_mV_m_per_N": 63.2, "largest_thickness_coupling_k2_percent": 2.1, "largest_shear_thickness_coupling_k2_percent": null, "largest_clamped_film_e31f_C_per_m2": 0.31, "largest_harvesting_figure_GPa": 1.6, "e_C_per_m2": {"e15": 0.13, "e24": -0.19, "e31": 0.04, "e32": 0.07, "e33": 0.34}, "d_pC_per_N": {"d15": 7.4, "d24": -9.2, "d31": -0.1, "d32": 0.5, "d33": 3.5}, "elastic_constants_GPa": {"C11": 46.0, "C12": 23.6, "C13": 10.9, "C22": 51.2, "C23": 12.0, "C33": 95.8, "C44": 20.7, "C55": 18.2, "C66": 41.4}}, "ground_state": {"method": "r²SCAN", "program": "dft", "energy_above_hull_meV_per_atom": 13, "magnetic_order": "none"}, "notes_on_the_results": {"notes": ["The longitudinal e is largest in size along c, at +0.34 C/m². Of that, +0.01 comes from the electrons with the atoms held, and +0.33 from the atoms' shifts, to which the vibration at 80 cm⁻¹ (53% Cs, 29% O and 11% Si, by kinetic energy) gives +0.27.", "A plate's most nearly longitudinal thickness vibration has a coupling k² of up to 2.1%, with the plate's normal along c. Along it, the static permittivity with the cell held is 6.4, and the stiffness against stretching is 96 GPa. A shear thickness vibration's k² is too unsure to count as a result, since a small error in the forces would change it by more than a quarter.", "In a film that its substrate holds in the plane, the transverse coefficient e₃₁,f, which is the charge on its faces for a stretch in the plane, is up to 0.31 C/m² in size, with the film's normal along (x, y, z) = (0.00, 0.88, 0.47). With that normal, e₃₁,f is +0.31 C/m² for a stretch along (x, y, z) = (0.00, −0.47, 0.88), against +0.04 for one across that. Of the +0.31, +0.01 comes from the electrons with the atoms held, and +0.30 from the atoms' shifts, to which the vibration at 55 cm⁻¹ (64% Cs and 22% O, by kinetic energy) gives +0.33. The harvesting figure e₃₁,f²/ε is up to 1.6 GPa, with the normal along (x, y, z) = (0.00, 0.88, 0.47), where the film's relative permittivity is 7.0.", "In size, the largest longitudinal d is 3.9 pC/N, along (x, y, z) = (0.59, 0.00, 0.80). The largest voltage coefficient g of a plate with electrodes on its faces, which is d over the free crystal's permittivity, both along its normal, is 63.2 mV m/N, along (x, y, z) = (0.47, 0.00, 0.88). The largest shear coefficient of any cut is 9.2 pC/N in size, with the field along b, and the shear in a plane that contains the field. The hydrostatic coefficient, which is the polarisation that an equal pressure on all sides gives, is 3.9 pC/N in size. For a field along the polar axis, in whichever sense gives the larger result, the least of the three principal strain coefficients is −0.1 pC/N. That is no further from zero than its error of 0.8 pC/N, so its sign isn't settled.", "Those oversensitive figures came out as follows: the shear k² 2.7%."]}, "run_times": {"this_property": ["r²SCAN DFPT Γ-point phonons, permittivity and Born charges with their ground state (34 atoms, 24 k-points, further k-points of its own for the field's response): 1.7 min on 16 vCPUs (AMD EPYC).", "r²SCAN single point with Berry-phase polarisation, 7 runs (34 atoms, 4×4×4 k-mesh): 16 to 29 s each on 16 vCPUs, summing to 2.5 min.", "Together these used 68 vCPU-minutes."]}}